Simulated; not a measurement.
{"formula": "NiPtF2", "space_group": "R-3m", "property": "surface energy and work function", "of": {"face": "(0 0 0 1)", "terminations": ["F, with Ni at 1.15 Å beneath it as cut", "Pt, with F at 3.18 Å beneath it as cut"]}, "method": {"name": "r²SCAN+rVV10 on a slab", "program": "dft", "known_error": "In our r²SCAN tests on four faces of Fe and Ni, work functions were 0.25 to 1.0 eV too low, and Fe's mean surface energy matched measurement; other magnets' are untested."}, "notes": ["The slab was started in the crystal's magnetic order, and no other was tried at the face.", "The surface stress is rough: in our test on one face of a metal, it went from 0.8 to 1.9 N/m with the mesh and the thickness.", "Layers, chains or molecules can stay where the learned potential left them, with forces under the limit, so the outer atoms' moves are unsure.", "The moments are sizes, for each element's outermost atoms, however deep those lie. Each is within a sphere whose radius is about 0.4 of its atom's shortest bond, so a change in that bond at the face changes the value by that alone.", "The cut breaks no bond between nearest neighbours.", "The slab's two sides differ, so its energy and stress are their means, and any pair of numbers is in the order of the terminations.", "In r²SCAN+U+rVV10 (U = 2.4 eV on Ni) the crystal is a metal. Here it's relaxed and cut without the U, which our slabs keep only for closed shells, or for magnets with a clear gap. The slab's d or f electrons may still have settled in other orbitals than the crystal's, which isn't checked directly.", "The slab's atoms weren't shaken in DFT, so any distortion that orders the orbitals at the face may have been missed. In our tests with a U on six faces whose ions have a choice of orbitals, shaking lowered two surface energies, by 12 and 23%.", "The slab is bare and stoichiometric. A learned potential (PET-OMat) chose its cut and starting positions, from which r²SCAN+rVV10 relaxed it, with its middle held. A reconstruction may have been missed, and no other thickness was tried.", "The values leave out spin–orbit coupling.", "The remaining notes are on the crystal's structure and ground state.", "Without a U, r²SCAN+rVV10 can turn an insulating oxide or halide with moments into a metal.", "The magnetic orders were compared without spin–orbit coupling, which is strong on Pt, and can change which is lowest.", "r²SCAN+rVV10 can give a metal moments that are too large, or that the real one lacks, and can choose the wrong order."], "caution": "The crystal's structure or ground state is in some doubt; see the notes after the results.", "values": {"mean_surface_energy_J_per_m2": 0.17, "cleavage_energy_meV_per_A2": 21.2, "work_function_eV": [6.54, 6.78], "mean_tensile_surface_stress_averaged_over_directions_N_per_m": 0.1, "outer_atoms_move_out_from_slab_middle_A": [{"F": 0.02}, {"Pt": 0.01}], "moment_within_spheres_of_topmost_atoms_μB": [{"Ni": 1.67, "Pt": 0.43}, {"Ni": 1.67, "Pt": 0.43}], "their_moment_within_spheres_in_the_crystal_μB": [{"Ni": 1.67, "Pt": 0.5}, {"Ni": 1.67, "Pt": 0.5}]}, "structure": {"cell": {"a": 2.75, "c": 25.954}, "sites": [["Ni", "3a", 0, 0, 0], ["Pt", "3b", 0, 0, 0.5], ["F", "6c", 0, 0, 0.3776]], "relaxed_in": "r²SCAN+rVV10", "starting_structure": "a calculated one from the Alexandria database", "slab": {"atoms": 8, "thickness_A": 17.3, "surface_cell": {"a": 2.75, "b": 2.75, "gamma": 120.0}}}, "ground_state": {"method": "r²SCAN+rVV10", "program": "dft", "energy_above_hull_meV_per_atom": 527, "magnetic_order": "ferromagnetic", "kind_of_order_is_decided_in_this_method": false}, "notes_on_the_results": {"notes": ["The remaining notes are on the crystal's structure and ground state.", "The magnetic order is undecided, since the lowest states are too close to rank with confidence."]}, "run_times": {"this_property": ["The learned potential PET-OMat, first guess at the structure, which DFT may not use (4 atoms): 7 s on 4 vCPUs (Intel Xeon).", "The learned potential PET-OMat, screening and relaxations of candidate slabs, 3 runs (at most 96 atoms): from 28 s (1 face) to 4.0 min (13 faces) on 16 vCPUs (AMD EPYC), summing to 6.6 min.", "r²SCAN+rVV10 relaxation in a fixed cell, 4 runs (spin-polarised, cell with vacuum): from 15 s (8 atoms, 196 k-points, 5 steps) to 4.5 min (56 atoms, 28 k-points, 7 steps) on 16 vCPUs (AMD EPYC), summing to 10 min.", "r²SCAN+rVV10 single point, 8 runs (spin-polarised): from 11 s (8 atoms, 400 k-points, cell with vacuum) to 5.4 min (56 atoms, 60 k-points, cell with vacuum) on 16 vCPUs, summing to 18 min.", "Together these used 9.2 vCPU-hours.", "These runs were for 4 cuts of its faces together."]}}